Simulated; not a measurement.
{"formula": "BaYAu2Ge2", "space_group": "P-3m1", "property": "optical response and colour of a metal", "method": {"name": "r²SCAN", "program": "dft", "known_error": "In our tests on 21 metals, its reflectance near 633 nm missed the measured one by 4 percentage points in the median, but by 19 to 28 in copper, TiN and AuAl₂, and in an earlier test by 38 in VN."}, "notes": ["The spectrum is that of independent particles, without local fields or spin–orbit coupling. The free electrons' damping isn't calculated, but taken as 0.1 eV. The transitions between bands are smeared by 0.1 eV, and their lifetimes, which would smooth peaks and dips, are left out.", "A reflectance is a flat surface's at normal incidence, and the colour is that of its mirror reflection in daylight. They and ε are means over polarisations. The film is free-standing and has that mean ε, and the sunlight is AM1.5G. The sphere is far smaller than the wavelength, and a value for a range is a mean over photon energy.", "r²SCAN puts the filled d bands of Au too high, so any transitions from them begin too low, in a true metal by some tenths of an eV.", "The lowest plasmon is taken as the first energy at which ε₁ rises through zero with an ε₂ under 2, or under 5 if that zero is sharp. The strongest peak of energy loss can lie far higher. Over 8 eV ε₁ often grazes zero, so the plasmon can be many eV wide, and another zero could have counted. Its energy hasn't been tested against measurement."], "structure": {"cell": {"a": 4.507, "c": 8.295}, "sites": [["Ba", "1a", 0, 0, 0], ["Y", "1b", 0, 0, 0.5], ["Au", "2d", "1/3", "2/3", 0.3049], ["Ge", "2d", "1/3", "2/3", 0.7161]], "relaxed_in": "r²SCAN", "starting_structure": "a calculated one from the Alexandria database"}, "values": {"unscreened_plasma_energy_of_free_electrons_eV": 3.2, "polarisation_of_plasmon_and_onset": "none, as they are those of the mean ε", "lowest_plasmon_eV": 12.24, "interband_onset_eV": null, "reflectance_percent": {"450 nm": 39, "550 nm": 49, "633 nm": 54, "650 nm": 53}, "permittivity_at_633_nm": {"ε1": 0.28, "ε2": 20}, "interband_ε2": {"0.5 eV": 22, "0.75 eV": 18, "1 eV": 20, "1.25 eV": 23, "1.5 eV": 19, "2 eV": 19, "3 eV": 8.4, "5 eV": 7.8}, "colour_CIELAB": {"L*": 76, "a*": 1, "b*": 11, "C*": 11}, "sunlight_absorbed_by_an_opaque_piece_percent": 51, "daylight_through_a_10_nm_film_percent": 31, "width_of_hyperbolic_range_eV": 0.0, "absorption_of_a_small_sphere_in_water_um2_per_um3": {"400 to 700 nm": 20, "700 to 1350 nm": 5.7}, "mean_interband_ε2_from_800_to_2500_nm": 20}, "ground_state": {"method": "r²SCAN", "program": "dft", "energy_above_hull_meV_per_atom": 8, "magnetic_order": "none"}, "notes_on_the_results": {"notes": ["The mean ε₁ first rises through zero at 0.68 eV, but with an ε₂ of 21 that is too damped to count as a plasmon. The lowest zero that is sharp, or has little loss, is the plasmon at 12.24 eV. By axis, the lowest plasmons are: none under 8 eV (a zero at 0.67 eV is too damped) across c and 6.57 eV (a zero at 0.70 eV is too damped) along c.", "Up to 8 eV, the mean ε₂ of the transitions between bands has a local peak of 26 at 1.2 eV. It is already over 1 at 0.3 eV, the lowest energy that is looked at, so no onset is given. A clear window, in which it stays under 1 just above the plasmon, is looked for only where the plasmon lies under 5 eV.", "The absorption of a small sphere of it in water has no strong, clear peak between 0.5 and 5 eV, but rises to 58 μm² per μm³ by 5 eV. The sphere's plasmon needs ε₁ near −3.5 and a small ε₂.", "From 4.36 eV to 5.30 eV, ε₁ is negative for one polarisation and positive for another, and that is the widest of several such stretches. But to count as hyperbolic it has to be larger in size than ε₂ in both, and no such range is 0.05 eV wide. Within that stretch it comes nearest at 5.05 eV, where ε is −2.6 + 8.3i across c and 2.1 + 6.6i along c."]}, "run_times": {"this_property": ["r²SCAN single point with independent-particle optics (6 atoms, 450 k-points, 52 empty bands, k·p interpolation between the k-points): 10 min on 4 vCPUs (AMD EPYC)."]}}